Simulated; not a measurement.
{"formula": "Sr2Ca2SbAsO", "space_group": "I4mm", "property": "shifts of the vibrations at Γ with pressure", "method": {"name": "harmonic modes at Γ, from force constants by displacements in r²SCAN+rVV10, in cells with 2% less and more volume, with the shape and atoms relaxed", "program": "The DFT code, with our own scripts for the modes and their slopes", "known_error": "In our tests on 14 insulators without moments, half of 62 measured slopes, all under 10 cm⁻¹ per GPa, were met within 0.4, and nine in ten within 1.1."}, "notes": ["A Grüneisen parameter is −d ln ν/d ln V, and a slope is that times the frequency over the bulk modulus, both at zero pressure and 0 K.", "In our tests, two codes' Grüneisen parameters differed by up to 0.15 for lines above 170 cm⁻¹, and mostly by up to 0.4 for those from 90 to 150, and none under 90 was compared. For a line near 90 cm⁻¹ that pressure softens fast, they were −5.9 and −4.4.", "Polar modes are taken at their transverse frequencies.", "The values leave out spin–orbit coupling.", "The remaining notes are on the crystal's structure and ground state.", "The gap in r²SCAN+rVV10 is typically 20 to 30% too narrow, by our tests.", "With spin–orbit coupling a gap in r²SCAN+rVV10 is usually too narrow, so it needn't be nearer the real one than the gap without."], "structure": {"cell": {"a": 4.679, "c": 16.557}, "sites": [["Sr", "2a", 0, 0, 0], ["Sr", "2a", 0, 0, 0.3387], ["Ca", "4b", 0, 0.5, 0.1601], ["Sb", "2a", 0, 0, 0.7981], ["As", "2a", 0, 0, 0.5336], ["O", "2a", 0, 0, 0.1564]], "relaxed_in": "r²SCAN+rVV10", "starting_structure": "a calculated one from the Open Quantum Materials Database"}, "values": {"highest_mode_slope_cm-1_per_GPa": 14.3, "highest_mode_gruneisen_parameter": 2.23, "least_gruneisen_parameter_of_modes_from_50_cm-1": 0.06, "modes": [{"frequency_cm-1": 80, "symmetry": "E", "allowed_in": "Raman and infrared", "gruneisen_parameter": 0.5, "slope_cm-1_per_GPa": 0.8, "kinetic_energy_and_motion": "Sr 54%, Sb 32%"}, {"frequency_cm-1": 95, "symmetry": "A1", "allowed_in": "Raman and infrared", "gruneisen_parameter": 2.9, "slope_cm-1_per_GPa": 5.1, "kinetic_energy_and_motion": "Sr 77%"}, {"frequency_cm-1": 104, "symmetry": "E", "allowed_in": "Raman and infrared", "gruneisen_parameter": 1.7, "slope_cm-1_per_GPa": 3.3, "kinetic_energy_and_motion": "Sr 47%, As 40%"}, {"frequency_cm-1": 128, "symmetry": "E", "allowed_in": "Raman and infrared", "gruneisen_parameter": 1.9, "slope_cm-1_per_GPa": 4.5, "kinetic_energy_and_motion": "Sr 56%, Sb 24%"}, {"frequency_cm-1": 135, "symmetry": "A1", "allowed_in": "Raman and infrared", "gruneisen_parameter": 2.2, "slope_cm-1_per_GPa": 5.6, "kinetic_energy_and_motion": "Sb 58%, Sr 31%"}, {"frequency_cm-1": 141, "symmetry": "E", "allowed_in": "Raman and infrared", "gruneisen_parameter": 1.5, "slope_cm-1_per_GPa": 4.0, "kinetic_energy_and_motion": "Ca 57%, Sb 18%, As 18%"}, {"frequency_cm-1": 148, "symmetry": "A1", "allowed_in": "Raman and infrared", "gruneisen_parameter": 1.3, "slope_cm-1_per_GPa": 3.5, "kinetic_energy_and_motion": "As 71%, Sr 26%"}, {"frequency_cm-1": 152, "symmetry": "B1", "allowed_in": "Raman", "gruneisen_parameter": 1.0, "slope_cm-1_per_GPa": 2.8, "kinetic_energy_and_motion": "Ca 100%"}, {"frequency_cm-1": 181, "symmetry": "A1", "allowed_in": "Raman and infrared", "gruneisen_parameter": 1.25, "slope_cm-1_per_GPa": 4.2, "kinetic_energy_and_motion": "Ca 41%, O 26%, Sr 24%"}, {"frequency_cm-1": 247, "symmetry": "E", "allowed_in": "Raman and infrared", "gruneisen_parameter": 0.58, "slope_cm-1_per_GPa": 2.7, "kinetic_energy_and_motion": "Ca 91%"}, {"frequency_cm-1": 307, "symmetry": "A1", "allowed_in": "Raman and infrared", "gruneisen_parameter": 0.06, "slope_cm-1_per_GPa": 0.3, "kinetic_energy_and_motion": "O 61%, Ca 35%"}, {"frequency_cm-1": 341, "symmetry": "E", "allowed_in": "Raman and infrared", "gruneisen_parameter": 2.23, "slope_cm-1_per_GPa": 14.3, "kinetic_energy_and_motion": "O 84%, Ca 16%; stretches Ca–O"}], "bulk_modulus_GPa": 53, "percent_change_of_axes_for_1_percent_of_volume": {"a": 0.29, "c": 0.41}}, "ground_state": {"method": "r²SCAN+rVV10", "program": "dft", "energy_above_hull_meV_per_atom": 8, "magnetic_order": "none"}, "notes_on_the_results": {"notes": ["A separate calculation of its harmonic spectrum, by frozen waves, found no imaginary mode at its own wavevectors."]}, "run_times": {"this_property": ["r²SCAN+rVV10 relaxation in a fixed cell, 5 runs (7 atoms, 243 k-points): from 10 s (2 steps) to 17 s (5 steps) on 16 vCPUs (AMD EPYC), summing to 65 s.", "r²SCAN+rVV10 finite-difference Γ-point phonons with their ground state, 3 runs (7 atoms, 147 k-points): 31 s to 2.0 min each on 16 vCPUs, summing to 3.1 min.", "Together these used 67 vCPU-minutes."]}}